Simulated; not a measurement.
{"formula": "Ba6Sn2P", "space_group": "P2_1/c", "property": "orbital make-up of the electronic states", "method": {"name": "r²SCAN, with Löwdin's projections of the states", "program": "our DFT code", "known_error": "In our tests on 61 crystals, our DFT code and VASP agreed within 0.05 eV on a centre and 1 point on a share nine times in ten, but another choice of orbitals often changes a share by 10 to 60% of itself, and typically moves a centre by 0.1 eV, or by 0.3 for an early metal's d and 0.7 for a metal's p."}, "notes": ["Our DFT code projects the states on free atoms' orbitals, made orthogonal by Löwdin's method, and our own script averages over energy, so counts and shares are approximate.", "A shell's centre is the mean energy of the middle 80% of its filled states, over all its element's atoms, and its marks are the means around their 10% and 90% points. Its count includes its share of the bonds, so a formally empty shell has one too.", "Energies are from the valence-band top, and states are counted down to −17 eV. A shell may have gaps between its marks, so its centre is a mean and needn't be a level. Weight in a distant band can pull a mark far out, and the centre too.", "The shares of the highest filled and the lowest empty state are means over any states that are degenerate with them. Those within 0.3 eV can differ, since a flatter band nearby can outweigh that state.", "The rest of the states lies in shells that aren't named, such as most elements' outer s, or in no orbital, as between the atoms. Most metals' empty p shells aren't projected on, so their neighbours' counts and shares take in part of that weight.", "The empty d shell of Ba is projected on for the shares, and not for the counts.", "The d shell of Ba is wide enough to take in part of the neighbours' states, so its weight in the filled states can be too high.", "These states are calculated without spin–orbit coupling, which would split Ba 5p and Sn 5p.", "The remaining notes are on the crystal's structure and ground state.", "r²SCAN can choose the wrong magnetic order, or give one to a crystal that really has none."], "structure": {"cell": {"a": 8.094, "b": 8.958, "c": 14.214, "beta": 124.48}, "sites": [["Ba", "4e", 0.1412, 0.0397, 0.2501], ["Ba", "4e", 0.2302, 0.6945, 0.0552], ["Ba", "4e", 0.3739, 0.1777, 0.0614], ["Sn", "4e", 0.2729, 0.085, 0.7461], ["P", "2a", 0, 0, 0]], "relaxed_in": "r²SCAN", "starting_structure": "a calculated one from the Alexandria database"}, "values": {"filled_shells": {"Ba 5p": {"electrons_per_atom": 6.0, "centre_eV": -13.9, "lower_mark_eV": -14.1, "upper_mark_eV": -13.7}, "Sn 5s": {"electrons_per_atom": 1.8, "centre_eV": -5.92, "lower_mark_eV": -6.1, "upper_mark_eV": -5.6}, "Sn 5p": {"electrons_per_atom": 4.3, "centre_eV": -0.48, "lower_mark_eV": -1.3, "upper_mark_eV": -0.1}, "P 3p": {"electrons_per_atom": 5.0, "centre_eV": -1.62, "lower_mark_eV": -2.5, "upper_mark_eV": -0.7}}, "shares_within_0.3_eV_of_the_valence_band_top_percent": {"Sn 5p": 53, "Ba 5d": 36, "P 3p": 2, "the rest": 8}, "shares_within_0.3_eV_of_the_conduction_band_bottom_percent": {"Ba 5d": 63, "Sn 5p": 6, "P 3p": 3, "Sn 5s": 1, "the rest": 26}, "shares_of_the_highest_filled_state_percent": {"Sn 5p": 69, "Ba 5d": 21, "P 3p": 2, "the rest": 7}, "shares_of_the_lowest_empty_state_percent": {"Ba 5d": 49, "Sn 5p": 8, "Sn 5s": 5, "P 3p": 4, "the rest": 34}}, "ground_state": {"method": "r²SCAN", "program": "our DFT code", "energy_above_hull_meV_per_atom": 40, "magnetic_order": "antiferromagnetic"}, "notes_on_the_results": {"notes": ["The highest energy at which Ba 5p holds most of the states is −13.67 eV, and the next band begins 4.90 eV above that.", "The remaining notes are on the crystal's structure and ground state.", "Each spin is spread over several atoms or lies between them. The spin density's absolute value adds up to 0.99 μB per formula unit, and the moments within atomic spheres, without their signs, to 0.15. The state that counts as parallel spins has a net moment of 1.00 μB per formula unit."]}, "run_times": {"this_property": ["Our DFT code, r²SCAN single point with density of states, 2 runs (36 atoms, 36 k-points, 140-point k-mesh for the density of states, spin-polarised): 21 to 41 min each on 16 vCPUs (Intel Xeon).", "Of these, the runs added for the analysis of the shells (methods run: r²SCAN) used 11 vCPU-hours.", "Of these, the runs added for the analysis of the band edges (methods run: r²SCAN) used 5.6 vCPU-hours.", "A calculation may also rest on runs that weren't added for it."]}}